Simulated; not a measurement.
{"formula": "La3PdGa5O14", "space_group": "P321", "property": "band gap under pressure", "method": {"name": "r²SCAN, from cells of slightly less and more volume with the shape and atoms relaxed, at 0 K", "program": "dft", "known_error": "In our tests of r²SCAN on nine mostly stiff crystals without moments, the gap's dE/d ln V was on average 1.0 eV from the measured one and its dE/dP 7 meV per GPa, though a soft crystal's error per GPa can be many times that."}, "notes": ["The remaining notes are on the crystal's structure and ground state.", "In our tests on compounds of Rh, Ir, Pd, Pt or Au with oxygen or a halogen, the gap in r²SCAN was typically 30 to 50% narrower than HSE06's, which may itself be too wide."], "values": {"gap_slope_with_pressure_meV_per_GPa": 9.0, "gap_slope_with_log_volume_eV": -1.27, "least_direct_gap_slope_with_log_volume_eV": -2.11, "hydrostatic_bulk_modulus_GPa": 142}, "structure": {"cell": {"a": 8.23, "c": 5.162}, "sites": [["La", "3e", 0.4221, 0, 0], ["Pd", "1a", 0, 0, 0], ["Ga", "2d", "1/3", "2/3", 0.4696], ["Ga", "3f", 0.7586, 0, 0.5], ["O", "2d", "1/3", "2/3", 0.8193], ["O", "6g", 0.0814, 0.2206, 0.7615], ["O", "6g", 0.1475, 0.6905, 0.305]], "relaxed_in": "r²SCAN", "starting_structure": "a guess, made by putting other elements into another crystal's structure, and relaxing or resizing it with learned potentials"}, "ground_state": {"method": "r²SCAN", "program": "dft", "energy_above_hull_meV_per_atom": 0, "band_gap_eV": 2.27, "magnetic_order": "none"}, "notes_on_the_results": {"notes": ["With 2% less and more volume (steps of 0.02 in ln V), and the shape and atoms relaxed, the pressure changes by +2.95 and −2.71 GPa, which is a bulk modulus of 142 GPa. Each 1% of volume changes a by 0.39% and c by 0.23%.", "The r²SCAN gap changes by +24 meV when squeezed and by −26 meV when stretched, so dE/d ln V is −1.27 eV and dE/dP is 9.0 meV per GPa.", "The least direct gap changes by +42 meV when squeezed and by −43 meV when stretched, so its dE/d ln V is −2.11 eV and its dE/dP is 14.9 meV per GPa."]}, "run_times": {"this_property": ["r²SCAN relaxation in a fixed cell, 5 runs (23 atoms, 175 k-points): from 19 s (2 steps) to 30 s (5 steps) on 16 vCPUs (AMD EPYC), summing to 2.0 min.", "r²SCAN single point with band energies, 3 runs (23 atoms, 36 k-points, bands at 17 k-points): 22 to 23 s each on 4 vCPUs (AMD EPYC), summing to 67 s.", "Together these used 37 vCPU-minutes."]}}